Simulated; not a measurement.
{"formula": "Mg2Ga3CrS8", "space_group": "R-3m", "property": "band gap and magnetic moments under pressure", "method": {"name": "r²SCAN, from cells of slightly less and more volume with the shape and atoms relaxed, at 0 K", "program": "dft", "known_error": "In our tests of r²SCAN on nine mostly stiff crystals without moments, the gap's dE/d ln V was on average 1.0 eV from the measured one and its dE/dP 7 meV per GPa, though a soft crystal's error per GPa can be many times that, and those tests say nothing of a magnet's slopes."}, "notes": ["The remaining notes are on the crystal's structure and ground state.", "r²SCAN can choose the wrong magnetic order, or give one to a crystal that really has none."], "caution": "Some of these results are doubtful; see the notes after them.", "values": {"gap_slope_with_pressure_meV_per_GPa": -5.3, "gap_slope_with_log_volume_eV": 0.45, "least_direct_gap_slope_with_log_volume_eV": 0.55, "log_moment_slope_with_log_volume": 0.32, "hydrostatic_bulk_modulus_GPa": 83.6}, "structure": {"cell": {"a": 7.255, "c": 17.819}, "sites": [["Mg", "6c", 0, 0, 0.3744], ["Ga", "9d", 0.5, 0, 0.5], ["Cr", "3a", 0, 0, 0], ["S", "6c", 0, 0, 0.2387], ["S", "18h", 0.1506, 0.8494, 0.0856]], "relaxed_in": "r²SCAN", "starting_structure": "a calculated one from the Alexandria database"}, "ground_state": {"method": "r²SCAN", "program": "dft", "energy_above_hull_meV_per_atom": 93, "band_gap_eV": 1.7, "magnetic_order": "antiferromagnetic"}, "notes_on_the_results": {"notes": ["With 2% less and more volume (steps of 0.02 in ln V), and the shape and atoms relaxed, in the same magnetic order, the pressure changes by +1.75 and −1.60 GPa, which is a bulk modulus of 83.6 GPa. Each 1% of volume changes a by 0.34% and c by 0.33%.", "The r²SCAN gap changes by −10 meV when squeezed and by +8 meV when stretched, so dE/d ln V is 0.45 eV and dE/dP is −5.3 meV per GPa.", "The least direct gap changes by −12 meV when squeezed and by +10 meV when stretched, so its dE/d ln V is 0.55 eV and its dE/dP is −6.5 meV per GPa.", "The integral of the spin density's size, which is 0.26 μB per atom, changes by −0.64% when squeezed and by +0.66% when stretched, so d ln m/d ln V is 0.32.", "A slope of under 1 eV in the volume is within the method's error, so even its sign is unsure.", "The remaining notes are on the crystal's structure and ground state.", "Without a U, the gap in r²SCAN of a compound with moments on an open d shell can be several times too narrow."]}, "run_times": {"this_property": ["r²SCAN relaxation in a fixed cell, 5 runs (28 atoms, 108 k-points, spin-polarised): from 25 s (2 steps) to 43 s (4 steps) on 16 vCPUs (Intel Xeon), summing to 2.9 min.", "r²SCAN single point with band energies, 3 runs (28 atoms, 108 k-points, bands at 10 k-points, spin-polarised): 9 to 30 s each on 16 vCPUs, summing to 66 s.", "Together these used 64 vCPU-minutes."]}}